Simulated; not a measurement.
{"formula": "TaNiP", "space_group": "Pnma", "property": "surface energy and work function", "of": {"face": "(0 0 1)", "termination": "Ta, with P at 0.31 Å beneath it as cut"}, "method": {"name": "r²SCAN on a slab", "program": "dft", "known_error": "In our r²SCAN tests, work functions were 0.2 eV too low on average and up to 0.7 (37 faces of 16 crystals), and five elements' mean surface energies within 21% of measurement; compounds' are untested."}, "notes": ["The slab has no spin, so any moment that Ni would take up at the face is left out.", "The surface stress is rough: in our test on one face of a metal, it went from 0.8 to 1.9 N/m with the mesh and the thickness.", "The cut breaks 27.7 Ta–Ni (2.78 to 2.96 Å), 18.5 Ta–P (2.61 Å), 9.2 Ni–P (2.32 Å) and 9.2 Ta–Ta (3.27 Å) bonds per nm², for the two new faces together.", "The slab is bare and stoichiometric. A learned potential (PET-OMat) chose its cut and starting positions, from which r²SCAN relaxed it. A reconstruction may have been missed, and no other thickness was tried.", "The values leave out spin–orbit coupling."], "structure": {"cell": {"a": 6.085, "b": 3.559, "c": 7.059}, "sites": [["Ta", "4c", 0.021, 0.25, 0.1656], ["Ni", "4c", 0.1512, 0.25, 0.5698], ["P", "4c", 0.2841, 0.25, 0.8777]], "relaxed_in": "r²SCAN", "starting_structure": "a calculated one from the Materials Project", "slab": {"atoms": 24, "thickness_A": 14.1, "surface_cell": {"a": 3.56, "b": 6.09, "gamma": 90.0}}}, "values": {"surface_energy_J_per_m2": 2.27, "work_function_eV": 4.08, "tensile_surface_stress_averaged_over_directions_N_per_m": 3.1, "outer_atoms_move_out_from_slab_middle_A": {"Ta": -0.15}}, "ground_state": {"method": "r²SCAN", "program": "dft", "energy_above_hull_meV_per_atom": 0, "magnetic_order": "none"}, "notes_on_the_results": {"notes": ["Another cut of this face gives 2.28 J/m²."]}, "run_times": {"this_property": ["The learned potential PET-OMat, first guess at the structure, which DFT may not use (12 atoms): 9 s on 4 vCPUs (AMD EPYC).", "The learned potential PET-OMat, screening and relaxations of candidate slabs, 3 runs (at most 112 atoms): from 44 s (1 face) to 3.2 min (14 faces) on 16 vCPUs (AMD EPYC), summing to 4.9 min.", "r²SCAN relaxation in a fixed cell, 4 runs (cell with vacuum): from 24 s (24 atoms, 66 k-points, 6 steps) to 2.0 min (60 atoms, 24 k-points, 7 steps) on 16 vCPUs (AMD EPYC), summing to 3.3 min.", "r²SCAN single point, 7 runs: from 16 s (12 atoms, 1,440 k-points) to 82 s (60 atoms, 48 k-points, cell with vacuum) on 16 vCPUs (AMD EPYC), summing to 3.8 min.", "Together these used 3.2 vCPU-hours.", "These runs were for 4 cuts of its faces together."]}}